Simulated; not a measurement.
{"material": "amorphous SiO₂/largely crystalline HfO₂ with an oxide layer of 50% Ac and 50% P", "family": "dipole layers between amorphous silica and largely crystalline hafnia", "design": {"dopant": "P", "codopant": "Ac", "share": 50}, "added_cations_1e14_per_cm2": {"Ac": 3.63, "P": 3.63}, "method": "Learned potentials made this structure. NEP89 quenched the two films, and PET-MAD relaxed them, and then, with every mass set to 25 u, melted the middle of the stack at 5000 K, held it at 3200 K for 4.5 ps, cooled it to 1400 K in 9 ps and then to 100 K, and relaxed it. r²SCAN at 500 eV (PAW, Γ point, dipole correction) then relaxed it for up to 12 steps, towards 0.12 eV/Å. Atoms tagged 0 stayed where the potentials put them, and those tagged 2 moved as one body. The undoped stacks' and crystalline oxides' values were calculated beforehand in the DFT code, with the same PAW files. A threshold shift is the vacuum step of a blank, which is the same stack with a layer of HfO₂, less this stack's. In trials with P alone, no chain of bonds joined the silica to the hafnia in 3 of 16 cells. The shift of such a cell is that of two separate faces with the oxide between them, and not of a bonded gate stack.", "check_against_measurements": "This method missed its check: for six elements, differences between mean shifts were 0.32 V off, where 0.25 was allowed and predicting no change gives 0.44. That supports a large change's direction, and not its size. The other quantities are unchecked. No measured shift was compared for Ac. No measured shift was compared for P.", "limits": "There is no silicon channel, gate metal or fixed charge, and the layer was put at the interface by hand. The potentials have no explicit long-range electrostatics. PET-MAD's energies favour large dipoles more than r²SCAN's do, so it probably exaggerates differences between layers. The slab's free faces can set its gap. The melt's height is fixed by an assumed volume for each oxide, which the added thickness mostly repeats.", "note": "This is one small glass. Its step scatters from glass to glass by 0.6 to 1.2 V, depending on the layer, so only the mean of many is a prediction. A state's shares are as the DFT code divides it among the atoms, and another division would give other shares.", "zero_of_the_shifts": "The blank only adds HfO₂ to HfO₂, which should shift nothing, yet its vacuum step lies 0.26 ± 0.05 V from that of the stack with no layer, for an unknown cause. So the zero of these shifts is unsure by about that much, and those from the blank were mostly more negative than the measured ones.", "threshold_shift_of_all_cells_V": {"mean": -0.328, "standard_error": 0.091, "cells": 127, "mean_from_the_stack_with_no_layer": -0.067}, "r2SCAN": {"vacuum_step_hafnia_less_silica_eV": -1.992, "slab_gap_eV": 3.711, "highest_filled_state_shares": {"Si": 0.02, "O": 0.95, "Hf": 0.0, "P": 0.0, "Ac": 0.03}, "lowest_empty_state_shares": {"Si": 0.0, "O": 0.41, "Hf": 0.58, "P": 0.0, "Ac": 0.0}, "threshold_shift_V": 0.751, "largest_force_left_eV_per_angstrom": 0.097, "dopants": {"Ac": {"effective_coordination_number": 5.12, "oxygen_bond_angstrom": 2.521, "share_of_its_oxygens_on_Si": 0.36, "share_of_its_oxygens_on_Hf": 0.32}, "P": {"effective_coordination_number": 3.94, "oxygen_bond_angstrom": 1.541, "share_of_its_oxygens_on_Si": 0.12, "share_of_its_oxygens_on_Hf": 0.44}}, "Si_O_Si_bridges": 44, "oxygens_on_one_Si": 8, "O_O_bonds": 0}, "structure_from_the_learned_potentials": {"cell_angstrom": [10.5, 10.5, 30.0], "elements": "Si Si O O O O Si Si O Si Si Si O O Si O O O O O Si Si Si O Si Si O O Si Si O Si O O O O O Si Si O O O O O O O O O O O Si O Si O O O Si O O O Si O O O O O O O O Si Si O O O O O Hf Hf Hf O O O Hf O O O O O Hf O Hf O Hf O O O O Hf O O Hf O Hf Hf Hf O O Hf Hf O Hf O O O O O Hf O O O O O Hf Hf Hf O Hf O Hf O O O O O O Hf O O O O O Hf O Hf O P Ac O P O O O O Ac O O O Ac O O P O O O P O Ac O", "tags": "111011101000100000101010100111110001000011100110010010100101111001100101112111111212122221212121122212221112112222121112212121122211112222221121111111111111111111111111", "positions_angstrom": [[6.699, 10.291, 13.564], [8.168, 1.031, 9.153], [1.84, 5.689, 9.455], [2.651, 1.291, 7.15], [1.472, 0.249, 9.958], [5.671, 6.918, 11.64], [3.613, 0.05, 12.491], [8.625, 1.405, 6.041], [8.163, 6.613, 12.188], [2.862, 2.906, 7.081], [1.826, 6.92, 8.434], [10.411, 3.842, 5.991], [5.097, 0.109, 13.125], [6.499, 3.457, 7.314], [7.624, 4.631, 7.358], [4.256, 3.054, 6.159], [7.015, 5.874, 6.534], [8.949, 10.359, 5.618], [6.605, 10.016, 15.177], [7.37, 8.236, 5.493], [0.232, 0.486, 10.972], [3.783, 0.12, 7.188], [2.885, 4.528, 9.835], [3.461, 9.398, 6.157], [7.088, 7.695, 11.67], [7.291, 8.768, 8.699], [8.755, 1.414, 7.684], [9.599, 3.752, 16.306], [0.995, 9.518, 13.618], [7.733, 3.975, 10.223], [0.47, 1.91, 11.77], [5.237, 5.344, 11.564], [2.096, 7.242, 5.288], [6.136, 8.044, 7.809], [7.091, 1.838, 5.555], [4.524, 4.911, 12.919], [9.135, 4.276, 6.904], [0.604, 6.722, 5.775], [6.324, 7.329, 6.345], [3.176, 3.6, 8.539], [1.672, 3.152, 13.666], [7.083, 8.986, 12.64], [7.615, 2.396, 9.839], [7.843, 4.937, 8.922], [9.776, 2.42, 5.409], [7.488, 8.095, 10.142], [1.775, 8.288, 9.336], [1.421, 3.504, 6.574], [3.222, 7.095, 7.61], [9.091, 4.33, 11.054], [3.409, 7.758, 6.132], [8.639, 8.682, 7.74], [8.976, 5.244, 12.399], [4.869, 7.239, 5.624], [3.431, 9.553, 11.203], [10.0, 7.893, 5.51], [8.78, 8.806, 6.091], [0.25, 9.932, 12.213], [7.026, 10.352, 8.947], [6.514, 4.39, 11.195], [1.934, 2.618, 12.18], [8.59, 4.273, 13.591], [2.223, 3.731, 11.063], [5.224, 0.85, 6.963], [3.758, 9.966, 8.649], [2.533, 10.095, 13.644], [4.266, 5.207, 10.273], [0.204, 5.249, 5.154], [0.657, 6.54, 7.392], [2.631, 9.609, 9.775], [5.748, 2.313, 6.442], [9.353, 0.486, 10.145], [4.135, 3.443, 18.712], [6.266, 2.302, 21.024], [7.925, 2.457, 24.84], [2.183, 8.801, 17.029], [7.425, 6.142, 19.313], [2.339, 2.313, 19.566], [4.776, 7.639, 20.752], [3.686, 5.634, 20.452], [3.266, 7.759, 19.456], [2.675, 5.961, 24.834], [10.052, 7.726, 20.699], [10.367, 2.459, 24.783], [3.673, 9.525, 21.032], [7.927, 5.955, 24.835], [2.668, 9.46, 24.838], [10.321, 7.712, 22.826], [9.072, 7.708, 24.413], [1.426, 4.103, 19.347], [6.485, 9.456, 23.313], [0.972, 2.415, 21.164], [9.072, 0.706, 24.415], [0.826, 7.868, 19.128], [7.598, 4.203, 23.023], [2.869, 6.392, 17.358], [0.988, 0.741, 19.22], [3.819, 0.708, 24.413], [5.071, 0.706, 22.828], [7.6, 0.704, 23.027], [2.252, 9.486, 19.542], [5.072, 7.706, 22.826], [3.819, 7.709, 24.41], [3.821, 4.208, 24.415], [10.062, 0.74, 20.705], [6.19, 9.458, 21.209], [3.502, 0.616, 19.016], [1.235, 5.961, 23.307], [7.491, 9.465, 19.649], [5.113, 4.714, 16.711], [6.485, 5.955, 23.312], [7.599, 7.708, 23.025], [5.071, 4.207, 22.83], [10.322, 0.708, 22.827], [8.931, 9.467, 21.056], [10.368, 5.96, 24.78], [5.007, 4.166, 20.692], [6.616, 4.276, 19.418], [0.918, 6.025, 21.075], [2.349, 7.712, 23.019], [2.35, 0.711, 23.022], [0.954, 9.464, 21.14], [6.484, 2.454, 23.313], [7.466, 2.342, 19.345], [1.232, 9.461, 23.308], [8.953, 2.52, 20.834], [4.844, 0.646, 20.707], [10.363, 9.461, 24.782], [1.236, 2.46, 23.31], [2.674, 2.46, 24.839], [8.713, 7.963, 18.953], [8.951, 5.902, 20.591], [8.205, 5.624, 17.463], [6.145, 6.0, 21.171], [5.11, 9.456, 24.781], [9.072, 4.205, 24.41], [5.116, 2.456, 24.787], [5.118, 5.96, 24.786], [7.92, 9.457, 24.846], [2.35, 4.21, 23.023], [3.708, 2.425, 20.993], [10.253, 4.166, 20.657], [10.322, 4.206, 22.825], [2.053, 6.102, 19.208], [0.142, 5.671, 17.73], [4.906, 3.364, 17.317], [4.987, 0.171, 16.628], [6.202, 7.77, 19.292], [3.321, 7.746, 16.667], [9.232, 3.797, 18.764], [8.672, 0.624, 19.103], [3.987, 2.507, 16.404], [0.01, 5.837, 12.706], [10.244, 8.214, 16.742], [6.205, 2.512, 17.535], [1.129, 5.846, 14.944], [9.579, 7.187, 14.718], [9.522, 2.308, 14.179], [6.165, 0.464, 19.087], [0.179, 9.933, 14.935], [9.467, 4.701, 17.459], [1.161, 7.874, 13.488], [7.74, 1.005, 13.383], [4.59, 8.399, 17.213], [0.304, 6.663, 13.984], [3.46, 7.394, 15.213], [3.293, 4.826, 14.82], [3.157, 1.547, 12.059]]}, "structure_after_r2SCAN": {"cell_angstrom": [10.5, 10.5, 30.0], "elements": "Si Si O O O O Si Si O Si Si Si O O Si O O O O O Si Si Si O Si Si O O Si Si O Si O O O O O Si Si O O O O O O O O O O O Si O Si O O O Si O O O Si O O O O O O O O Si Si O O O O O Hf Hf Hf O O O Hf O O O O O Hf O Hf O Hf O O O O Hf O O Hf O Hf Hf Hf O O Hf Hf O Hf O O O O O Hf O O O O O Hf Hf Hf O Hf O Hf O O O O O O Hf O O O O O Hf O Hf O P Ac O P O O O O Ac O O O Ac O O P O O O P O Ac O", "tags": "111011101000100000101010100111110001000011100110010010100101111001100101112111111212122221212121122212221112112222121112212121122211112222221121111111111111111111111111", "positions_angstrom": [[6.721, 10.098, 13.49], [8.168, 1.013, 9.139], [1.845, 5.687, 9.456], [2.651, 1.291, 7.15], [1.491, 0.219, 9.918], [5.727, 6.815, 11.642], [3.608, -0.061, 12.452], [8.625, 1.405, 6.041], [8.27, 6.481, 12.0], [2.862, 2.906, 7.081], [1.826, 6.92, 8.434], [10.411, 3.842, 5.991], [5.058, -0.088, 13.173], [6.499, 3.457, 7.314], [7.624, 4.631, 7.358], [4.256, 3.054, 6.159], [7.015, 5.874, 6.534], [8.949, 10.359, 5.618], [6.642, 9.716, 15.064], [7.37, 8.236, 5.493], [0.251, 0.477, 10.912], [3.783, 0.12, 7.188], [2.904, 4.535, 9.822], [3.461, 9.398, 6.157], [7.151, 7.556, 11.595], [7.291, 8.768, 8.699], [8.755, 1.414, 7.684], [9.815, 3.228, 16.085], [1.013, 9.385, 13.544], [7.725, 3.921, 10.186], [0.515, 1.923, 11.632], [5.247, 5.264, 11.534], [2.096, 7.242, 5.288], [6.136, 8.044, 7.809], [7.091, 1.838, 5.555], [4.528, 4.779, 12.861], [9.135, 4.276, 6.904], [0.604, 6.722, 5.775], [6.324, 7.329, 6.345], [3.176, 3.6, 8.539], [1.708, 3.033, 13.612], [7.126, 8.84, 12.553], [7.566, 2.355, 9.793], [7.843, 4.937, 8.922], [9.776, 2.42, 5.409], [7.511, 8.031, 10.089], [1.748, 8.281, 9.319], [1.421, 3.504, 6.574], [3.222, 7.095, 7.61], [9.106, 4.149, 11.008], [3.409, 7.758, 6.132], [8.639, 8.682, 7.74], [9.044, 5.111, 12.322], [4.869, 7.239, 5.624], [3.42, 9.449, 11.174], [10.0, 7.893, 5.51], [8.78, 8.806, 6.091], [0.251, 10.004, 12.223], [7.026, 10.352, 8.947], [6.509, 4.305, 11.158], [1.984, 2.559, 12.116], [8.646, 4.22, 13.563], [2.303, 3.693, 11.042], [5.224, 0.85, 6.963], [3.758, 9.966, 8.649], [2.556, 9.977, 13.636], [4.284, 5.221, 10.231], [0.204, 5.249, 5.154], [0.657, 6.54, 7.392], [2.633, 9.573, 9.748], [5.748, 2.313, 6.442], [9.358, 0.461, 10.118], [4.132, 2.83, 18.506], [6.243, 1.687, 20.789], [7.887, 1.804, 24.567], [2.192, 8.42, 17.025], [7.421, 5.482, 19.022], [2.334, 1.693, 19.322], [4.756, 6.985, 20.482], [3.682, 4.987, 20.187], [3.166, 7.1, 19.323], [2.637, 5.308, 24.561], [10.016, 7.099, 20.418], [10.328, 1.807, 24.51], [3.676, 8.908, 20.747], [7.889, 5.302, 24.562], [2.63, 8.808, 24.564], [10.282, 7.059, 22.553], [9.033, 7.056, 24.14], [1.424, 3.471, 19.113], [6.446, 8.804, 23.04], [0.937, 1.772, 20.912], [9.034, 0.053, 24.142], [0.786, 7.267, 18.878], [7.559, 3.55, 22.75], [2.888, 5.981, 17.109], [0.971, 0.123, 18.973], [3.78, 0.055, 24.14], [5.032, 0.054, 22.555], [7.562, 0.051, 22.754], [2.248, 8.888, 19.26], [5.033, 7.053, 22.553], [3.78, 7.056, 24.137], [3.783, 3.556, 24.142], [10.034, 0.094, 20.417], [6.169, 8.807, 20.945], [3.496, 0.043, 18.761], [1.197, 5.308, 23.034], [7.443, 8.828, 19.372], [5.159, 4.232, 16.639], [6.447, 5.302, 23.039], [7.56, 7.055, 22.752], [5.032, 3.554, 22.557], [10.284, 0.055, 22.554], [8.88, 8.826, 20.785], [10.329, 5.308, 24.507], [4.999, 3.529, 20.418], [6.634, 3.617, 19.155], [0.895, 5.394, 20.808], [2.31, 7.059, 22.746], [2.312, 0.058, 22.748], [0.919, 8.831, 20.882], [6.446, 1.801, 23.04], [7.414, 1.667, 19.06], [1.194, 8.808, 23.035], [8.924, 1.873, 20.541], [4.822, 0.033, 20.427], [10.324, 8.808, 24.509], [1.197, 1.807, 23.037], [2.635, 1.808, 24.566], [8.678, 7.314, 18.702], [8.929, 5.254, 20.321], [8.282, 5.017, 17.183], [6.134, 5.334, 20.919], [5.071, 8.804, 24.507], [9.034, 3.552, 24.137], [5.077, 1.804, 24.514], [5.079, 5.308, 24.513], [7.882, 8.804, 24.572], [2.311, 3.557, 22.75], [3.675, 1.795, 20.77], [10.228, 3.512, 20.382], [10.283, 3.553, 22.552], [2.003, 5.485, 18.949], [0.202, 5.099, 17.586], [4.888, 2.83, 17.092], [4.63, -0.31, 16.012], [6.19, 7.085, 19.056], [3.352, 7.404, 16.61], [9.264, 3.179, 18.495], [8.676, -0.032, 18.823], [3.887, 2.14, 16.134], [0.129, 5.636, 12.543], [10.225, 7.721, 16.529], [6.126, 1.895, 17.238], [1.116, 5.977, 14.868], [9.539, 7.127, 14.31], [9.522, 2.111, 13.906], [6.187, -0.094, 18.896], [0.252, 9.638, 14.913], [9.551, 4.124, 17.247], [1.181, 7.789, 13.142], [7.648, 0.863, 13.237], [4.578, 8.04, 17.252], [0.337, 6.607, 13.727], [3.548, 7.311, 15.121], [3.303, 4.628, 14.768], [3.172, 1.437, 12.021]]}, "run_times": ["melt and quench of 2 cells with the learned potential PET-MAD, 64 runs (168 atoms): 2,144 to 7,727 s each on 4 vCPUs (AMD EPYC, Intel Xeon).", "r²SCAN relaxation, 127 runs (168 atoms): 392 to 2,006 s each on 16 vCPUs (AMD EPYC, Intel Xeon).", "HSE06 single point, 4 runs (168 atoms): 931 to 1,715 s each on 16 vCPUs (AMD EPYC, Intel Xeon)."]}